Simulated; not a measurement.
{"formula": "LaIr4In2Ge4", "space_group": "I-42m", "property": "relaxed structure and formation energy", "method": {"name": "r²SCAN", "program": "our DFT code", "known_error": "On alloys and other crystals with few anions or none in our tests, it missed measured formation enthalpies by 0.05 eV per atom and volumes by 1.5% on average. Its competing phases and elements may have used any of our builds. Put on one zero, their energies agreed within 0.13 meV per atom in nine of ten, but about one magnetic run in fifty ended in another state."}, "notes": ["A learned potential took the relaxation's first steps, and DFT finished it. No distortion of lower symmetry was looked for, except any that an order of spins or orbitals brings, so the crystal may be unstable against one.", "The values with spin–orbit coupling rest on a further run, with no atom moved. All the others leave it out. In our tests on six compounds, our DFT code and VASP differed by 0.01 eV per atom on average in the coupling's effect on the formation energy.", "The hull is built from a list of measured and predicted phases of these elements, in the same method. Most of those were relaxed by a learned potential and then loosely by DFT, which in a few left the potential's cell as it was.", "In our tests the cohesive energies of 22 transition metals missed by 0.4 eV per atom on average, and a compound carries its elements' errors in proportion.", "The states at the Fermi level are averaged over about 0.1 eV.", "The formation energy is relative to double hcp La, fcc Ir, tetragonal In and diamond Ge.", "Our list of phases has no other structure of this formula, so none was compared."], "values": {"formation_energy_eV_per_atom": -0.603, "energy_above_hull_meV_per_atom": 0, "cohesive_energy_eV_per_atom": 5.4, "band_gap_eV": 0.0, "states_at_fermi_level_per_eV_per_atom": 0.26, "unenhanced_sommerfeld_coefficient_mJ_per_K2_per_mol_of_atoms": 0.62, "density_g_per_cm3": 11.24, "volume_Å3_per_atom": 19.19, "magnetic_order": "none", "formation_energy_with_spin_orbit_eV_per_atom": -0.587, "band_gap_with_spin_orbit_eV": 0.0, "states_at_fermi_level_with_spin_orbit_per_eV_per_atom": 0.27, "dimensions_of_bonding": 3, "is_polar": false, "nearest_neighbours_Å": {"Ir–Ge": 2.38, "Ir–In": 2.74, "La–Ge": 3.21}, "neighbours": {"La": "8 Ge (4 at 3.21 and 4 at 3.58 Å), 4 Ir at 3.40 Å and 4 In at 3.48 Å", "Ir": "4 Ge (1 at 2.38, 2 at 2.53 and 1 at 2.54 Å), 2 In at 2.74 Å, 2 Ir at 2.90 Å and 1 La at 3.40 Å [1 more Ir at 3.28 Å]", "In": "4 Ir at 2.74 Å, 4 Ge at 3.05 Å and 2 La at 3.48 Å", "Ge": "4 Ir (1 at 2.38, 2 at 2.53 and 1 at 2.54 Å), 2 In at 3.05 Å, 2 La at 3.21 and 3.58 Å and 1 Ge at 3.51 Å"}, "lowest_mixture_of_other_formulas": [{"formula": "LaIr2Ge2", "space_group": "P4/nmm", "share_of_atoms": 0.32, "formation_energy_eV_per_atom": -0.869, "structure_is_from": "the Materials Project"}, {"formula": "Ir4Ge5", "space_group": "P-4c2", "share_of_atoms": 0.303, "formation_energy_eV_per_atom": -0.355, "structure_is_from": "the Materials Project"}, {"formula": "IrIn3", "space_group": "Pnma", "share_of_atoms": 0.242, "formation_energy_eV_per_atom": -0.269, "structure_is_from": "the Materials Project"}, {"formula": "La2Ir3Ge5", "space_group": "Ibam", "share_of_atoms": 0.135, "formation_energy_eV_per_atom": -0.833, "structure_is_from": "the Materials Project"}], "energy_above_that_mixture_meV_per_atom": -40}, "structure": {"cell": {"a": 6.959, "c": 8.717}, "sites": [["La", "2a", 0, 0, 0], ["Ir", "8i", 0.1665, 0.1665, 0.4], ["In", "4c", 0, 0.5, 0], ["Ge", "8i", 0.1782, 0.1782, 0.6909]], "relaxed_in": "r²SCAN", "before_relaxation": {"source": "a calculated one, made by putting other elements into a structure from the Materials Project or the Crystallography Open Database and relaxing it with the learned potential PET-OMat", "space_group": "I-42m", "cell": {"a": 7.038, "c": 8.748}, "sites": [["La", "2a", 0, 0, 0], ["Ir", "8i", 0.1687, 0.1687, 0.4019], ["In", "4c", 0, 0.5, 0], ["Ge", "8i", 0.1766, 0.1766, 0.6924]]}}, "notes_on_the_results": {"notes": ["The relaxed crystal is itself among the listed phases, one built by analogy with a form of EuIr₄In₂Ge₄.", "No lower state came from starting with parallel spins."]}, "run_times": {"relaxation_and_ground_state": ["The learned potential PET-MAD, first guess at the structure, which DFT may not use (11 atoms): 20 s on 4 vCPUs (Intel Xeon).", "Our DFT code, r²SCAN single point, 5 runs (11 atoms): from 9 s (144 k-points, light settings) to 33 s (432 k-points) on 4 vCPUs (AMD EPYC), summing to 1.9 min.", "Our DFT code, r²SCAN relaxation (11 atoms, 192 k-points, 5 steps): 16 s on 16 vCPUs (AMD EPYC).", "Our DFT code, r²SCAN single point with band energies (11 atoms, 192 k-points, bands at 106 k-points): 15 s on 16 vCPUs (AMD EPYC).", "Our DFT code, r²SCAN single point with density of states (11 atoms, 5×5×5 k-mesh, 10×10×10 k-mesh for the density of states): 12 s on 16 vCPUs (AMD EPYC).", "Our DFT code, r²SCAN+SOC single point with density of states (11 atoms, 5×5×5 k-mesh, 10×10×10 k-mesh for the density of states): 34 s on 16 vCPUs (AMD EPYC).", "Together these used 30 vCPU-minutes."]}}